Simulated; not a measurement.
{"formula": "NaLaTe2O6", "space_group": "C2/c", "property": "orbital make-up of the electronic states", "method": {"name": "r²SCAN, with Löwdin's projections of the states", "program": "our DFT code", "known_error": "In our tests on 61 crystals, our DFT code and VASP agreed within 0.05 eV on a centre and 1 point on a share nine times in ten, but another choice of orbitals often changes a share by 10 to 60% of itself, and typically moves a centre by 0.1 eV, or by 0.3 for an early metal's d and 0.7 for a metal's p."}, "notes": ["Our DFT code projects the states on free atoms' orbitals, made orthogonal by Löwdin's method, and our own script averages over energy, so counts and shares are approximate.", "A shell's centre is the mean energy of the middle 80% of its filled states, over all its element's atoms, and its marks are the means around their 10% and 90% points. Its count includes its share of the bonds, so a formally empty shell has one too.", "What a shell has below the lowest energy that is counted, as in the 2s bands of N, O and F, is left out, so its count can be short.", "Energies are from the valence-band top, and states are counted down to −12 eV, or −17 for Te 5s. A shell may have gaps between its marks, so its centre is a mean and needn't be a level. Weight in a distant band can pull a mark far out, and the centre too.", "The shares of the highest filled and the lowest empty state are means over any states that are degenerate with them. Those within 0.3 eV can differ, since a flatter band nearby can outweigh that state.", "The rest of the states lies in shells that aren't named, such as most elements' outer s, or in no orbital, as between the atoms. Most metals' empty p shells aren't projected on, so their neighbours' counts and shares take in part of that weight.", "The d shell of La is wide enough to take in part of the neighbours' states, so its weight in the filled states can be too high.", "The f shell of La is empty in the free atom, so its count is mixed in from other states, and its weight in the filled states depends much on the projection.", "r²SCAN puts the empty f levels of La too low, so their share of the lowest empty states can be too high.", "These states are calculated without spin–orbit coupling, which would split Te 5p.", "The remaining notes are on the crystal's structure and ground state.", "The gap in r²SCAN is typically 20 to 30% too narrow, by our tests."], "structure": {"cell": {"a": 11.322, "b": 8.611, "c": 7.443, "beta": 123.88}, "sites": [["Na", "4e", 0, 0.2174, 0.25], ["La", "4e", 0, 0.8193, 0.25], ["Te", "8f", 0.1915, 0.4849, 0.2281], ["O", "8f", 0.0885, 0.3368, 0.5712], ["O", "8f", 0.1222, 0.0566, 0.1526], ["O", "8f", 0.1927, 0.3892, 0.9875]], "relaxed_in": "r²SCAN", "starting_structure": "a calculated one from the Alexandria database"}, "values": {"filled_shells": {"La 5d": {"electrons_per_atom": 1.1, "centre_eV": -3.5, "lower_mark_eV": -5.9, "upper_mark_eV": -1.8}, "La 4f": {"electrons_per_atom": 0.2, "centre_eV": -2.51, "lower_mark_eV": -5.2, "upper_mark_eV": -1.2}, "Te 5s": {"electrons_per_atom": 1.3, "centre_eV": -8.49, "lower_mark_eV": -10.8, "upper_mark_eV": -0.9}, "Te 5p": {"electrons_per_atom": 1.9, "centre_eV": -4.65, "lower_mark_eV": -6.5, "upper_mark_eV": -1.3}, "O 2p": {"electrons_per_atom": 5.0, "centre_eV": -3.0, "lower_mark_eV": -5.9, "upper_mark_eV": -1.3}}, "shares_within_0.3_eV_of_the_valence_band_top_percent": {"O 2p": 67, "Te 5s": 15, "Te 5p": 14, "La 4f": 1, "La 5d": 1, "the rest": 3}, "shares_within_0.3_eV_of_the_conduction_band_bottom_percent": {"Te 5p": 43, "O 2p": 18, "La 4f": 11, "La 5d": 6, "Te 5s": 1, "the rest": 20}, "shares_of_the_highest_filled_state_percent": {"O 2p": 64, "Te 5s": 16, "Te 5p": 16, "La 4f": 1, "the rest": 3}, "shares_of_the_lowest_empty_state_percent": {"Te 5p": 46, "O 2p": 20, "La 5d": 7, "La 4f": 5, "the rest": 21}}, "ground_state": {"method": "r²SCAN", "program": "our DFT code", "energy_above_hull_meV_per_atom": 29, "magnetic_order": "none"}, "run_times": {"this_property": ["Our DFT code, r²SCAN single point with density of states (20 atoms, 4×4×4 k-mesh, 9×9×9 k-mesh for the density of states): 22 s on 16 vCPUs (AMD EPYC)."]}}